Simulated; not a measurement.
{"formula": "BaNi2Ge2", "space_group": "Pnma", "property": "dilute substitutional solute", "of": {"solute": "Ga"}, "method": {"name": "r²SCAN supercell, relaxed in a fixed cell and corrected for its strain", "program": "dft", "known_error": "In pure non-magnetic metals, plain r²SCAN missed 22 measured heats of solution by 0.13 eV on average and up to 0.5, 32 changes of volume by 0.6 Å³ and up to 3.8, with transition metals' the worst, and 18 bindings with a vacancy by 0.07 eV and up to 0.2, and all three heats at saturation were 0.3 to 0.7 eV too high; no compound was checked."}, "notes": ["One atom of Ga took the place of one of Ge or Ni or Ba in a supercell of 60 atoms that repeats every 9.3 Å, and the atoms were relaxed in the fixed cell. Each of three unlike sites was calculated."], "caution": "Some of these results are doubtful; see the notes after them.", "structure": {"cell": {"a": 8.301, "b": 11.578, "c": 4.265}, "sites": [["Ba", "4c", 0.1407, 0.25, 0.2429], ["Ni", "8d", 0.1451, 0.5018, 0.8468], ["Ge", "8d", 0.0988, 0.5774, 0.3376]], "relaxed_in": "r²SCAN", "starting_structure": "a calculated one from the Open Quantum Materials Database"}, "values": {"replaces": "Ge", "heat_of_solution_from_its_element_eV": -0.71, "chemical_potential_of_the_replaced_atom_for_that_heat_from_its_element_eV": -0.98, "heat_of_solution_at_saturation_eV": 0.12, "change_of_volume_Å3_per_solute_atom": 2.7}, "ground_state": {"method": "r²SCAN", "program": "dft", "energy_above_hull_meV_per_atom": 0, "magnetic_order": "none"}, "notes_on_the_results": {"notes": ["Its heat of solution on Ge is −0.71 eV, counted from α-Ga (space group Cmce), so dissolving it gives off heat. That is for the growth of the host that favours the solute most, with a chemical potential, counted from the element at 0 K, of −0.98 eV for Ge, in equilibrium with elemental Ni and solid BaNiGe. The heat would be 0.46 eV on Ni and 1.51 eV on Ba, in the growth that favours each. So those differences needn't be site preferences. The Ga prefers the site of Ge to that of Ni by 1.53 eV where the host is grown poorest in Ge, and the site of Ge to that of Ni by 0.35 eV where it is poorest in Ni or Ba. At saturation the heat on Ge is 0.12 eV, with chemical potentials, counted from the elements at 0 K, of −0.62 eV for Ga and −0.77 eV for Ge, in equilibrium with solid BaGe from the Materials Project, solid Ni₁₃Ga₉ from the Materials Project and solid BaNiGe. The higher the heat at saturation, the less dissolves.", "With the Ga on Ge, relaxing moves the nearest atoms: 4 Ni by 0.03 Å outwards. The Ga ends 0.03 Å off the site, and as nearest neighbours has 4 Ni at 2.32 to 2.40 Å and 1 Ge at 2.74 Å. By the cell's stress and the host's bulk modulus, each atom of Ga would swell the crystal by 2.7 Å³, or 13% of a mean atom's volume. This state has no moments, and no run started with one on the solute.", "On Ni the Ga would change the volume by +4.4 Å³, and has 4 Ge at 2.48 to 2.55 Å and 3 Ni at 2.66 to 2.80 Å. On Ba it would change the volume by −3.7 Å³, ends 0.98 Å off the site, and has 2 Ni at 2.55 to 2.59 Å and 2 Ge at 2.70 to 3.00 Å.", "No site between the atoms was calculated. Each cell was relaxed again after the Ga had been pushed 0.3 Å off its place, so that no symmetry could hold it. That lowered the cell's energy by 0.32 eV for the lone Ga on Ba, and the results above are for that form. A lower form may still have been missed. Zero-point motion and the entropy of vibrations are left out."]}, "run_times": {"this_property": ["Choice of a supercell: 3 s on 16 vCPUs (AMD EPYC).", "r²SCAN single point, 11 runs: from 65 s (60 atoms, 16 k-points, spin-polarised) to 5.8 min (60 atoms, 120 k-points) on 16 vCPUs, summing to 33 min.", "r²SCAN relaxation in a fixed cell, 10 runs (60 atoms, 16 k-points): from 50 s (4 steps) to 2.3 min (7 steps) on 16 vCPUs (AMD EPYC), summing to 14 min.", "Together these used 12 vCPU-hours.", "Its runs, timed or not, include those on the perfect crystal, but not any shared ones behind its elements' energies and its competing phases."]}}